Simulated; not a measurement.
{"formula": "RbCl", "space_group": "Fm-3m", "property": "the elastic constants, and the bulk, shear and Young's moduli", "method": {"name": "small strains, starting from the crystal as relaxed in revTPSS", "program": "VASP 6.6.1", "run_in": "revTPSS", "as_run": ["VASP strained the relaxed crystal, in revTPSS."], "in_general": "The cell is strained slightly along each independent direction, its atoms are relaxed, and the elastic constants are read from the stresses, in the ground state's own method and magnetic order. The moduli are Hill's means for a dense polycrystal at 0 K. They say how a perfect crystal gives at first, and nothing of when it yields or breaks. Our DFT code, VASP or ABINIT gives the forces and stresses, and our own scripts fit the constants to them. Outside our DFT code they also relax the atoms, and they correct VASP's stress for its cutoff."}, "notes": ["VASP strained the relaxed crystal, in revTPSS."], "structure": {"cell": {"a": 6.687}, "sites": [["Rb", "4a", 0, 0, 0], ["Cl", "4b", 0.5, 0.5, 0.5]], "relaxed_in": "revTPSS", "starting_structure": "a measured one from the Crystallography Open Database"}, "values": {"bulk_modulus_in_GPa": 14, "shear_modulus_in_GPa": 8, "Young's_modulus_in_GPa": 19}, "notes_on_the_results": {"notes": ["Elastic constants in GPa (atoms relaxed under strains of about 1%): C₁₁ = 31.5, C₁₂ = 5.1, C₄₄ = 5.1.", "A polycrystal, by Hill's mean: bulk modulus 13.9 GPa, shear modulus 7.6 GPa, Young's modulus 19.2 GPa, Poisson's ratio 0.27."]}, "run_times": {"this_calculation": ["The learned potential PET-OMat, finite-difference Hessian to precondition DFT's relaxation, 2 runs (2 atoms): 1 s each on 4 vCPUs (AMD EPYC).", "VASP, revTPSS relaxation in a fixed cell for the elastic constants, 2 runs (2 atoms, 6×6×6 k-mesh, 1 step): 31 to 32 s each on 4 vCPUs (Intel Xeon).", "Together these used 4.3 vCPU-minutes."]}}